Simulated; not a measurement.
{"formula": "CaIrF6", "space_group": "C2/m", "property": "relaxed structure and formation energy", "method": {"name": "r²SCAN", "program": "Our DFT code, and our DFT code for spin–orbit coupling, in r²SCAN's locally collinear form", "known_error": "On oxides and halides in our tests, it missed measured formation enthalpies by 0.07 eV per atom and volumes by 1% on average. Its competing phases and elements may have used any of our builds. Put on one zero, their energies agreed within 0.13 meV per atom in nine of ten, but about one magnetic run in fifty ended in another state."}, "notes": ["The values with spin–orbit coupling rest on a further run, with no atom moved and the spins started along c. All the others leave it out. In our tests on six compounds, our DFT code and VASP differed by 0.01 eV per atom on average in the coupling's effect on the formation energy.", "The hull is built from a list of measured and predicted phases of these elements, in the same method. Most of those were relaxed by a learned potential and then loosely by DFT, which in a few left the potential's cell as it was.", "In our tests the cohesive energies of 22 transition metals missed by 0.4 eV per atom on average, and a compound carries its elements' errors in proportion.", "A label such as F1 counts that element's sites, in the structure's order.", "The formation energy is relative to fcc Ca, fcc Ir and F₂ molecules.", "Its gap is called direct or indirect in the zone of the magnetic cell, which is twice as large as the crystal's primitive cell and folds its bands.", "r²SCAN can choose the wrong magnetic order, or give one to a crystal that really has none."], "caution": "Some of these results are doubtful; see the notes after them.", "values": {"formation_energy_eV_per_atom": -2.636, "energy_above_hull_meV_per_atom": 6, "cohesive_energy_eV_per_atom": 4.45, "band_gap_eV": 0.56, "gap_is_direct": true, "least_direct_gap_eV": 0.56, "density_g_per_cm3": 4.33, "volume_Å3_per_atom": 16.58, "magnetic_order": "antiferromagnetic", "kind_of_order_is_decided_in_this_method": true, "net_moment_μB_per_formula_unit": 0.0, "formation_energy_with_spin_orbit_eV_per_atom": -2.678, "band_gap_with_spin_orbit_eV": 0.79, "dimensions_of_bonding": 3, "is_polar": false, "nearest_neighbours_Å": {"Ir–F": 1.92, "Ca–F": 2.22}, "neighbours": {"Ca": "6 F (2 at 2.22 and 4 at 2.27 Å) [CaF₆ octahedron]", "Ir": "6 F (4 at 1.92 and 2 at 1.98 Å) [IrF₆ octahedron]", "F1": "1 Ir at 1.98 Å and 1 Ca at 2.22 Å", "F2": "1 Ir at 1.92 Å and 1 Ca at 2.27 Å"}, "shortest_distances_of_other_pairs_Å": {"Ca–Ir": 3.99}, "lowest_mixture_of_other_formulas": [{"formula": "CaF2", "space_group": "Fm-3m", "share_of_atoms": 0.375, "formation_energy_eV_per_atom": -4.245, "structure_is_from": "the Materials Project"}, {"formula": "IrF3", "space_group": "R-3c", "share_of_atoms": 0.333, "formation_energy_eV_per_atom": -1.534, "structure_is_from": "the Materials Project"}, {"formula": "IrF6", "space_group": "Pnma", "share_of_atoms": 0.292, "formation_energy_eV_per_atom": -1.634, "structure_is_from": "the Materials Project"}], "energy_above_that_mixture_meV_per_atom": -57}, "structure": {"cell": {"a": 9.845, "b": 5.891, "c": 5.648, "beta": 125.88}, "sites": [["Ca", "2a", 0, 0, 0], ["Ir", "2d", 0, 0.5, 0.5], ["F", "4i", 0.2676, 0, 0.384], ["F", "8j", 0.0586, 0.2692, 0.7855]], "relaxed_in": "r²SCAN", "before_relaxation": {"source": "a calculated one from the Alexandria database", "space_group": "C2/m", "cell": {"a": 7.988, "b": 6.252, "c": 5.316, "beta": 114.52}, "sites": [["Ca", "2a", 0, 0, 0], ["Ir", "2d", 0, 0.5, 0.5], ["F", "4i", 0.2408, 0, 0.4408], ["F", "8j", 0.0733, 0.28, 0.7897]]}}, "notes_on_the_results": {"notes": ["DFT reaches this structure both by itself and after a learned potential has taken the relaxation's first steps. No distortion of lower symmetry was looked for, except any that an order of spins or orbitals brings, so the crystal may be unstable against one.", "The crystal's relaxation moved far from the starting structure.", "Through its 6 F, Ca shares corners with 6 Ir. Through its 6 F, Ir shares corners with 6 Ca.", "The crystal lies 6 meV per atom above another structure of this formula, one built by analogy with a form of CaRhF₆, in space group R-3. That structure has a formation energy of −2.643 eV per atom and 14.9 Å³ per atom, and is listed with 8 atoms in its primitive cell. On its own mesh of k-points, that structure's gap is 0.5 eV in r²SCAN (a full calculation may find another magnetic order, and a gap that differs by about 1 eV).", "Without a U, the gap in r²SCAN of a compound with moments on an open d shell can be several times too narrow.", "In a run with spin–orbit coupling, the spin density nearly cancels within each atom and over the cell, but it doesn't vanish. The magnetic orders were compared without the coupling, which can change which is lowest.", "The two runs' gaps are 0.82 eV with the coupling and 0.59 eV without it, and the gap that is given adds that change to the ground state's own. The spins' common axis was held where it started, and another may be lower in energy.", "With spin–orbit coupling, Ir's spin density can point many ways within each atom, and r²SCAN has no unique form for that. The run with it takes the locally collinear form, which follows the spin's direction at each point. The gap and Ir's spin can depend strongly on that choice, and on the code. The projected form, which is our DFT code's default and takes only the spin along one axis, tends to give narrower gaps, and the multicollinear form wider ones. None is known to be the most accurate. We haven't tested this form's energies or densities of states against another code."]}, "run_times": {"relaxation_and_ground_state": ["The learned potential PET-MAD, first guess at the structure, which DFT may not use (8 atoms): 14 s on 4 vCPUs (AMD EPYC).", "Our DFT code, r²SCAN single point, 13 runs (8 atoms): from 6 s (5×5×5 k-mesh, light settings) to 14 s (288 k-points, spin-polarised, light settings) on 4 vCPUs (AMD EPYC), summing to 2.4 min.", "Our DFT code, r²SCAN single point, 13 runs (spin-polarised): from 8 s (16 atoms, 72 k-points, light settings) to 21 s (16 atoms, 192 k-points) on 16 vCPUs (AMD EPYC), summing to 2.4 min.", "Our DFT code, r²SCAN relaxation, 5 runs (spin-polarised): from 7 s (8 atoms, 4×4×4 k-mesh, 2 steps) to 26 s (16 atoms, 72 k-points, 10 steps) on 16 vCPUs (AMD EPYC), summing to 76 s.", "Our DFT code, r²SCAN single point with band energies, 2 runs (16 atoms, 192 k-points, spin-polarised): 26 s (bands at 48 k-points) and 63 s (bands at 260 k-points) on 16 vCPUs (AMD EPYC).", "Our DFT code, r²SCAN single point with band energies (16 atoms, 60 k-points, bands at 14 k-points, spin-polarised): 23 s on 16 vCPUs (Intel Xeon).", "Our DFT code, r²SCAN+SOC single point with band energies (16 atoms, 60 k-points, bands at 14 k-points, with a search for the band edges over many further k-points): 1.8 min on 16 vCPUs (Intel Xeon).", "Together these used 2.1 vCPU-hours."]}}